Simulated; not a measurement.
{"formula": "Mg4Pt15Al", "space_group": "P4/mmm", "property": "optical response and colour of a metal", "method": {"name": "r²SCAN", "program": "dft", "known_error": "In our tests on 21 metals, its reflectance near 633 nm missed the measured one by 4 percentage points in the median, but by 19 to 28 in copper, TiN and AuAl₂, and in an earlier test by 38 in VN."}, "notes": ["The spectrum is that of independent particles, without local fields or spin–orbit coupling. The free electrons' damping isn't calculated, but taken as 0.1 eV. The transitions between bands are smeared by 0.1 eV, and their lifetimes, which would smooth peaks and dips, are left out.", "A reflectance is a flat surface's at normal incidence, and the colour is that of its mirror reflection in daylight. They and ε are means over polarisations. The film is free-standing and has that mean ε, and the sunlight is AM1.5G. The sphere is far smaller than the wavelength, and a value for a range is a mean over photon energy. The dip is the lowest clear local minimum from 390 to 750 nm, and its place is only rough.", "The lowest plasmon is taken as the first energy at which ε₁ rises through zero with an ε₂ under 2, or under 5 if that zero is sharp. The strongest peak of energy loss can lie far higher. Over 8 eV ε₁ often grazes zero, so the plasmon can be many eV wide, and another zero could have counted. Its energy hasn't been tested against measurement."], "structure": {"cell": {"a": 3.921, "c": 19.593}, "sites": [["Mg", "2g", 0, 0, 0.1988], ["Mg", "2g", 0, 0, 0.3994], ["Pt", "1c", 0.5, 0.5, 0], ["Pt", "2e", 0, 0.5, 0.5], ["Pt", "2h", 0.5, 0.5, 0.1984], ["Pt", "2h", 0.5, 0.5, 0.3996], ["Pt", "4i", 0, 0.5, 0.0973], ["Pt", "4i", 0, 0.5, 0.2992], ["Al", "1a", 0, 0, 0]], "relaxed_in": "r²SCAN", "starting_structure": "a guess, made by putting other elements into another crystal's structure, and relaxing or resizing it with learned potentials"}, "values": {"unscreened_plasma_energy_of_free_electrons_eV": 5.37, "least_unscreened_plasma_energy_over_polarisations_eV": 4.68, "polarisation_of_plasmon_and_onset": "across c", "lowest_plasmon_eV": 20.29, "interband_onset_eV": null, "reflectance_percent": {"450 nm": 66, "550 nm": 65, "633 nm": 61, "650 nm": 61}, "permittivity_at_633_nm": {"ε1": -3.4, "ε2": 27}, "dip_in_reflectance": {"wavelength_nm": 650, "reflectance_percent": 61}, "interband_ε2": {"0.5 eV": 51, "0.75 eV": 35, "1 eV": 32, "1.25 eV": 34, "1.5 eV": 31, "2 eV": 28, "3 eV": 12, "5 eV": 5.8}, "plasmonic_quality_−ε1/ε2_at_633_nm": 0.12, "colour_CIELAB": {"L*": 84, "a*": -3, "b*": -1, "C*": 4}, "sunlight_absorbed_by_an_opaque_piece_percent": 32, "daylight_through_a_10_nm_film_percent": 14, "width_of_hyperbolic_range_eV": 0.0, "absorption_of_a_small_sphere_in_water_um2_per_um3": {"400 to 700 nm": 13, "700 to 1350 nm": 4.3}, "mean_interband_ε2_from_800_to_2500_nm": 34}, "ground_state": {"method": "r²SCAN", "program": "dft", "energy_above_hull_meV_per_atom": 4, "magnetic_order": "none"}, "notes_on_the_results": {"notes": ["The free electrons' plasma energy is 5.37 eV (5.7 across c and 4.7 along c). The plasmon is given for light polarised across c, where the crystal conducts best. That polarisation's ε₁ first rises through zero at 7.06 eV, but with an ε₂ of 4.1 that is too damped to count as a plasmon. With such a loss a zero counts only if its width is under a fifth of its energy, and this one's width is 5.90 eV. The lowest zero that is sharp, or has little loss, is the plasmon at 20.29 eV.", "For light polarised across c, the ε₂ of the transitions between bands is already over 1 at 0.3 eV, the lowest energy that is looked at, so no onset is given. A clear window, in which it stays under 1 just above the plasmon, is looked for only where the plasmon lies under 5 eV.", "Between 0.5 and 5 eV, a small sphere of it in water absorbs with its most prominent peak at 4.71 eV, where its cross-section for each volume is 93 μm² per μm³ and ε is −2.3 + 5.0i. The sphere's plasmon needs ε₁ near −3.5 and a small ε₂."]}, "run_times": {"this_property": ["r²SCAN single point with independent-particle optics (20 atoms, 256 k-points, 128-point k-mesh for the optics, 328 bands, k·p interpolation between the k-points): 3.3 min on 4 vCPUs (AMD EPYC)."]}}